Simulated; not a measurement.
{"formula": "Ag2CdSiTe2Se2", "space_group": "C2", "property": "doping limits", "method": {"name": "r²SCAN+rVV10 supercells of the charged native defects, at one k-point, corrected for their size, and set against HSE06's band edges", "program": "VASP 6.6.1, with our DFT code for the band edges and the permittivity, and pydefect 0.10.1 for the correction", "known_error": "Where two crystals' limits differed by 0.75 eV or more, the one with the lower value had reached the higher measured carrier density in 26 of 26 p-type pairs, mostly against three oxides, and 36 of 47 n-type ones, and in wide gaps the limits can be too hopeful by 0.7 eV or more."}, "notes": ["A limit is the Fermi level at which the first of these native defects costs nothing, and says nothing of whether a dopant dissolves or is shallow.", "The remaining notes are on the crystal's structure and ground state.", "r²SCAN+rVV10 puts Cu's and Ag's filled d levels too high, so such a compound's gap is typically 0.6 to 1.1 eV too narrow, and can close.", "With spin–orbit coupling a gap in r²SCAN+rVV10 is usually too narrow, so it needn't be nearer the real one than the gap without."], "caution": "Some of these results are doubtful; see the notes after them.", "structure": {"cell": {"a": 13.541, "b": 6.044, "c": 6.004, "beta": 114.75}, "sites": [["Ag", "4c", 0.2487, 0, 0.2842], ["Cd", "2a", 0, 0.533, 0], ["Si", "2b", 0, 0.051, 0.5], ["Te", "4c", 0.1277, 0.8039, 0.8387], ["Se", "4c", 0.1102, 0.253, 0.3738]], "relaxed_in": "r²SCAN+rVV10", "starting_structure": "a calculated one from the Open Quantum Materials Database"}, "values": {"host_band_gap_eV": 1.33, "p_type_limit_above_valence_band_eV": 0.31, "n_type_limit_below_conduction_band_eV": 0.57, "growth_for_these_limits": "the best for each doping"}, "ground_state": {"method": "r²SCAN+rVV10", "program": "our DFT code", "energy_above_hull_meV_per_atom": 60, "magnetic_order": "none"}, "notes_on_the_results": {"notes": ["The limits are from vacancies of Ag, Cd, Si, Te and Se; the vacancy of a whole SiTe₂Se₂ ion; interstitial Ag, Cd, Si, Te and Se; the antisites Se on Ag, Se on Cd, Se on Si, Te on Ag, Te on Cd, Te on Si, Ag on Se, Ag on Te, Cd on Se, Cd on Te, Cd on Ag, Si on Ag, Si on Cd, Ag on Cd, Cd on Si, Si on Se and Si on Te. Net charges are in brackets, with any spin. With its electrons paired, each is taken at its usual charges, or, if it has none, at growing charges of both signs, up to one that is too great for it, and beyond 4 only as far as its ions' full charges lead. Unpaired electrons are tried where one of those states has a level for them. A listed state needn't be the defect's stable one anywhere in the gap, and at a high charge may include carriers that the host traps beside it. No molecular ion was calculated as an interstitial. The supercell has 48 atoms, and its images lie 11.4 Å apart. There, at one mean-value k-point, away from Γ, VASP relaxed 105 defect structures with PBEsol, and then, with r²SCAN+rVV10, each defect's best at each charge that it held. A relaxation stops, often at its first step in the second functional, once it is predicted to gain under 4 meV more in the first or 8 meV in the second, and that gain is counted. One that runs out of steps may have up to 50 meV left. The size correction (after Kumagai and Oba) uses a static permittivity of 10.2 to 11.5 by axis.", "Aligned by the mean electrostatic potential, HSE06's valence-band top lies 0.34 eV below r²SCAN+rVV10's, and its conduction-band bottom 0.20 eV above r²SCAN+rVV10's, whose gap is 0.79 eV with the supercell's settings. These values leave out spin–orbit coupling, which narrows the ground state's gap by 0.11 eV. The chemical potentials are bounded by the crystal's competing phases, calculated in our DFT code with r²SCAN+rVV10 at 0 K. Any lower form of its own formula is ignored. These energies put the crystal 60 meV per atom above its competing phases of other formulas, so it is taken as level with them, which narrows the chemical potentials' range or fixes them. No growth is in equilibrium with so unstable a crystal. Its own atoms' chemical potentials are on average 0.06 eV higher than those that are used, and one element's may be many times that, which could shift a limit either way.", "p-type limit: 0.31 eV, counted from the valence-band top into the gap. With the Fermi level there, Cd on Ag (+) costs nothing. This is with chemical potentials, counted from the elements at 0 K, of −0.12 eV for Ag, −1.03 eV for Cd, −0.58 eV for Si, 0.00 eV for Te and −0.47 eV for Se, in equilibrium with elemental Te, solid Ag₂Te from the Materials Project, solid CdTe from the Materials Project, solid SiSe₂ (structure by analogy) and solid Cd₄SiSe₆ from the Materials Project.", "In that growth, with the Fermi level at the valence-band top, the formation energies, in the order in which the donors would pin it, are −0.31 eV for Cd on Ag (+), 0.30 eV for interstitial Ag (+), 1.08 eV for Si on Ag (3+), 0.84 eV for interstitial Cd (2+), 0.86 eV for Si on Cd (2+), 1.13 eV for Te on Ag (2+, spin 1/2), 1.76 eV for Te on Ag (3+), 1.25 eV for Te on Si (2+), 1.34 eV for Si on Ag (2+, spin 1/2), 0.68 eV for Te on Ag (+), 1.44 eV for the Te vacancy (2+), 1.51 eV for the Se vacancy (2+), 2.53 eV for Ag on Se (3+), 1.93 eV for interstitial Si (2+), 1.93 eV for Cd on Se (2+), 1.10 eV for Te on Si (+, spin 1/2), 2.23 eV for Cd on Te (2+), 1.14 eV for Te on Cd (+, spin 1/2), 1.21 eV for Se on Ag (+), 1.46 eV for Si on Cd (+, spin 1/2), 1.60 eV for Ag on Se (+), 1.68 eV for interstitial Cd (+, spin 1/2), 1.82 eV for the Se vacancy (+, spin 1/2), 1.83 eV for Ag on Te (+), 1.94 eV for Se on Si (+, spin 1/2), 2.07 eV for the Te vacancy (+, spin 1/2), 2.26 eV for Cd on Se (+, spin 1/2), 2.36 eV for Cd on Te (+, spin 1/2) and 2.81 eV for interstitial Si (+, spin 1/2). Where a defect costs more at a greater charge, by these energies it never takes that charge with the Fermi level in the gap. For the SiTe₂Se₂ vacancy (4+) there is only a rough estimate from PBEsol, by which it would pin the Fermi level later. Cd on Ag (+) has 2 Se at 2.66 Å and 2 Te at 2.81 Å, where Ag had 2 Se at 2.61 to 2.64 Å and 2 Te at 2.75 to 2.78 Å.", "n-type limit: 0.57 eV, counted from the conduction-band bottom into the gap. With the Fermi level there, the Ag vacancy (−) costs nothing. This is with chemical potentials, counted from the elements at 0 K, of 0.00 eV for Ag, −0.79 eV for Cd, −0.09 eV for Si, −0.24 eV for Te and −0.71 eV for Se, in equilibrium with elemental Ag, solid Ag₂Te from the Materials Project, solid CdTe from the Materials Project, solid SiSe₂ (structure by analogy) and solid Cd₄SiSe₆ from the Materials Project.", "In that growth, with the Fermi level at the conduction-band bottom, the formation energies, in the order in which the acceptors would pin it, are −0.57 eV for the Ag vacancy (−), −0.42 eV for Ag on Cd (−), −0.27 eV for the Cd vacancy (2−), 0.20 eV for Cd on Si (2−), 2.21 eV for the Si vacancy (4−), 1.18 eV for the Se vacancy (2−), 1.83 eV for the Si vacancy (3−, spin 1/2), 0.65 eV for Cd on Si (−, spin 1/2), 1.32 eV for the Te vacancy (2−), 2.03 eV for Ag on Te (3−), 0.69 eV for the Cd vacancy (−, spin 1/2), 2.46 eV for Ag on Se (3−), 1.64 eV for Ag on Te (2−, spin 1/2), 1.64 eV for Si on Te (2−), 1.72 eV for Si on Se (2−), 2.10 eV for Cd on Te (2−), 1.10 eV for Ag on Te (−), 1.22 eV for Ag on Se (−), 1.24 eV for the Se vacancy (−, spin 1/2), 1.30 eV for Si on Se (−, spin 1/2), 2.61 eV for Cd on Se (2−), 1.49 eV for Si on Te (−, spin 1/2), 1.52 eV for the Te vacancy (−, spin 1/2), 2.04 eV for Cd on Te (−, spin 1/2), 2.08 eV for interstitial Se (−, spin 1/2) and 2.30 eV for Cd on Se (−, spin 1/2). Where a defect costs more at a greater charge, by these energies it never takes that charge with the Fermi level in the gap. For interstitial Se (2−), interstitial Te (2−), a lower form of Ag on Se (3−) and Cd on Te (4−) there is only a rough estimate from PBEsol, by which each would pin the Fermi level later. Around the Ag vacancy (−), its 2 nearest Se (at first 2.61 to 2.64 Å away) move about 0.2 Å inwards, and its 2 nearest Te (at first 2.75 to 2.78 Å away) move about 0.25 Å inwards.", "Interstitial Si (4+), interstitial Si (3+), Se on Ag (3+), Se on Ag (2+), Se on Cd (4+), Se on Cd (2+), Se on Cd (3+), Se on Cd (+), Se on Si (2+), Te on Cd (4+), Te on Cd (2+), Te on Cd (3+), Ag on Se (2+), Ag on Te (3+), Ag on Te (2+), Cd on Se (4+), Cd on Se (3+), Cd on Te (4+) and Cd on Te (3+) are left out, since each doesn't hold that charge here, and takes electrons from the valence band or from distant atoms. Ag on Se (2−) and Cd on Se (4−) are left out, since each doesn't hold that charge here, and gives electrons to the conduction band or to distant atoms. Whether a defect holds a charge was tested only in PBEsol or r²SCAN, so a state that is left out might be held with the Fermi level between r²SCAN's band edge and HSE06's. The p-type limit lies beyond r²SCAN's own band edge, so such a state could pin the Fermi level sooner. A hole or an electron in a wide orbital that is made of a band's own states is taken to move with that band's edge from r²SCAN to HSE06. The formation energies above include that change, which is 0.67 eV for Te on Ag (3+), 0.34 eV for Te on Ag (2+, spin 1/2), 0.34 eV for Te on Cd (+, spin 1/2), 0.67 eV for Ag on Se (3+) and 0.34 eV for the Cd vacancy (−, spin 1/2)."]}, "run_times": {"this_property": ["Our DFT code, r²SCAN single point, 2 runs (8 atoms): 10 s (48 k-points) and 22 s (200 k-points) on 4 vCPUs.", "Our DFT code, r²SCAN single point with band energies, 3 runs (8 atoms, 96 k-points): from 16 s (bands at 17 k-points) to 44 s (bands at 180 k-points) on 4 vCPUs, summing to 96 s.", "Our DFT code, HSE06 single point with band energies (8 atoms, 75 k-points, bands at 2 k-points): 2.4 min on 16 vCPUs (AMD EPYC).", "Our DFT code, HSE06 single point (8 atoms, 75 k-points): 1.8 min on 16 vCPUs (AMD EPYC).", "Our DFT code, r²SCAN single point with band energies (8 atoms, 100 k-points, bands at 4 k-points): 16 s on 4 vCPUs (AMD EPYC).", "Our DFT code, r²SCAN DFPT Γ-point phonons, permittivity and Born charges with their ground state (8 atoms, 96 k-points, 648-point k-mesh for the density and further k-points of its own for the field's response): 3.2 min on 16 vCPUs (AMD EPYC).", "pydefect, finite-size charge corrections, 161 runs: 1 to 3 s each on 4 vCPUs, summing to 5.5 min.", "Its runs, timed or not, include those on the perfect crystal, and any on an element, but not those behind its hull of competing phases."]}}